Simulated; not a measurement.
{"formula": "La8Ir3PtAu4", "space_group": "R-3m", "property": "optical response and colour of a metal", "method": {"name": "r²SCAN", "program": "dft", "known_error": "In our tests on 21 metals, its reflectance near 633 nm missed the measured one by 4 percentage points in the median, but by 19 to 28 in copper, TiN and AuAl₂, and in an earlier test by 38 in VN."}, "notes": ["The spectrum is that of independent particles, without local fields or spin–orbit coupling. The free electrons' damping isn't calculated, but taken as 0.1 eV. The transitions between bands are smeared by 0.1 eV, and their lifetimes, which would smooth peaks and dips, are left out.", "A reflectance is a flat surface's at normal incidence, and the colour is that of its mirror reflection in daylight. They and ε are means over polarisations. The film is free-standing and has that mean ε, and the sunlight is AM1.5G. The sphere is far smaller than the wavelength, and a value for a range is a mean over photon energy. The dip is the lowest clear local minimum from 390 to 750 nm, and its place is only rough.", "r²SCAN puts the filled d bands of Au too high, so any transitions from them begin too low, in a true metal by some tenths of an eV. r²SCAN misplaces the f levels of La, so the transitions from or to them are unreliable.", "The lowest plasmon is taken as the first energy at which ε₁ rises through zero with an ε₂ under 2, or under 5 if that zero is sharp. The strongest peak of energy loss can lie far higher. Over 8 eV ε₁ often grazes zero, so the plasmon can be many eV wide, and another zero could have counted. Its energy hasn't been tested against measurement."], "values": {"unscreened_plasma_energy_of_free_electrons_eV": 3.44, "least_unscreened_plasma_energy_over_polarisations_eV": 3.25, "polarisation_of_plasmon_and_onset": "along c", "lowest_plasmon_eV": 11.18, "interband_onset_eV": null, "reflectance_percent": {"450 nm": 33, "550 nm": 53, "633 nm": 71, "650 nm": 70}, "permittivity_at_633_nm": {"ε1": -14, "ε2": 16}, "dip_in_reflectance": {"wavelength_nm": 480, "reflectance_percent": 31}, "interband_ε2": {"0.5 eV": 49, "0.75 eV": 18, "1 eV": 19, "1.25 eV": 27, "1.5 eV": 31, "2 eV": 14, "3 eV": 12, "5 eV": 7.4}, "plasmonic_quality_−ε1/ε2_at_633_nm": 0.86, "colour_CIELAB": {"L*": 78, "a*": 13, "b*": 24, "C*": 27}, "sunlight_absorbed_by_an_opaque_piece_percent": 44, "daylight_through_a_10_nm_film_percent": 45, "width_of_hyperbolic_range_eV": 0.0, "absorption_of_a_small_sphere_in_water_um2_per_um3": {"400 to 700 nm": 20, "700 to 1350 nm": 4.7}, "mean_interband_ε2_from_800_to_2500_nm": 25}, "structure": {"cell": {"a": 8.506, "c": 21.552}, "sites": [["La", "6c", 0, 0, 0.2399], ["La", "18h", 0.1632, 0.8368, 0.0929], ["Ir", "9d", 0.5, 0, 0.5], ["Pt", "3b", 0, 0, 0.5], ["Au", "3a", 0, 0, 0], ["Au", "9e", 0.5, 0, 0]], "relaxed_in": "r²SCAN", "starting_structure": "a calculated one from the Alexandria database"}, "ground_state": {"method": "r²SCAN", "program": "dft", "energy_above_hull_meV_per_atom": 33, "magnetic_order": "none"}, "notes_on_the_results": {"notes": ["The free electrons' plasma energy is 3.44 eV (3.2 across c and 3.8 along c). The plasmon is given for light polarised along c, where the crystal conducts best. That polarisation's ε₁ first rises through zero at 0.87 eV, but with an ε₂ of 16 that is too damped to count as a plasmon. The lowest zero that is sharp, or has little loss, is the plasmon at 11.18 eV.", "Up to 8 eV, the mean ε₂ of the transitions between bands has local peaks of 32 at 1.6 eV and 15 at 3.3 eV. For light polarised along c, the ε₂ of the transitions between bands is already over 1 at 0.3 eV, the lowest energy that is looked at, so no onset is given. A clear window, in which it stays under 1 just above the plasmon, is looked for only where the plasmon lies under 5 eV.", "At 633 nm, depending on the polarisation, it reflects 70% across c and 73% along c, a contrast of 3 points.", "Between 0.5 and 5 eV, a small sphere of it in water absorbs with its most prominent peak at 2.32 eV, where its cross-section for each volume is 38 μm² per μm³ and ε is −3.5 + 6.0i for the polarisation that absorbs most. By 5 eV that cross-section has risen further, to 72. The sphere's plasmon needs ε₁ near −3.5 and a small ε₂.", "From 2.31 eV to 2.45 eV, ε₁ is negative for one polarisation and positive for another, and that is the widest of several such stretches. But to count as hyperbolic it has to be larger in size than ε₂ in both, and no such range is 0.05 eV wide. Within that stretch it comes nearest at 2.39 eV, where ε is −1.5 + 5.7i across c and 1.8 + 6.9i along c."]}, "run_times": {"this_property": ["r²SCAN single point with independent-particle optics (16 atoms, 5×5×5 k-mesh, 357 bands, k·p interpolation between the k-points): 5.3 min on 4 vCPUs (AMD EPYC)."]}}